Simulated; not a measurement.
{"formula": "SrCo4O8", "space_group": "C2/m", "property": "magnetic ordering temperature, exchange couplings and magnons", "method": {"name": "r²SCAN+U (U = 2.3 eV on Co) fit to collinear orders' energies, with a classical Monte Carlo", "program": "The DFT code and UppASD 6.0.2", "known_error": "On oxides and fluorides with a U it was mostly too low, and came within a quarter of the measured ordering temperature for 7 of 9 in our first test but only 1 of 11 in a second, where it gave 0.1 to 2 times the measured one, and it was far too high for a ferromagnetic iodide."}, "notes": ["These values belong to the calculated collinear order, which may well not be the real one, and another order would have others.", "The couplings are from the energies of collinear orders, with the relaxed crystal held. 15 runs were made, in cells of up to 26 atoms. The k-meshes have 30 to 60 points.", "The magnons are from linear spin-wave theory without anisotropy.", "The Curie–Weiss temperature is much rougher than an ordering temperature, and can have the wrong sign where couplings compete.", "A coupling's neighbours are the number of such pairs that an atom of its first site has, on average.", "With the same couplings, quantum spins S would have mean-field and Curie–Weiss temperatures (S + 1)/S times as large as these classical ones.", "With a U the couplings and magnons may still be too strong. Classical spins order too low, which can hide that in the temperature.", "An element's sites are numbered as they come in the structure.", "The remaining notes are on the crystal's structure and ground state.", "In our tests on oxides, the gap in r²SCAN with a U missed measured ones by 0.5 eV on average, and was about as often too wide as too narrow.", "r²SCAN+U can choose the wrong magnetic order, or give one to a crystal that really has none.", "With a U, an order of the d orbitals can distort a crystal far more than it really does."], "caution": "Some of these results are doubtful; see the notes after them.", "values": {"neel_temperature_K": 50, "mean_field_temperature_K": 104, "curie_weiss_temperature_K": -57, "model_keeps_the_order": true, "magnon_bandwidth_meV": 63, "fastest_magnon_speed_km_per_s": 21, "slowest_magnon_speed_km_per_s": 1.9, "mean_spins_with_what_they_induce_μB": {"Co3": 1.0}, "chief_couplings": [{"pair": "Co3–Co3", "distance_Å": 2.81, "neighbours": 2, "spins": "opposed", "J_meV": -8.8}, {"pair": "Co3–Co3", "distance_Å": 4.85, "neighbours": 2, "spins": "opposed", "J_meV": -1.6}, {"pair": "Co3–Co3", "distance_Å": 5.6, "neighbours": 2, "spins": "parallel", "J_meV": 2.0}, {"pair": "Co3–Co3", "distance_Å": 5.6, "neighbours": 2, "spins": "parallel", "J_meV": 1.4}, {"pair": "Co3–Co3", "distance_Å": 5.63, "neighbours": 2, "spins": "parallel", "J_meV": -0.34}, {"pair": "Co3–Co3", "distance_Å": 6.13, "neighbours": 2, "spins": "opposed", "J_meV": -0.03}]}, "structure": {"cell": {"a": 9.692, "b": 5.626, "c": 6.654, "beta": 117.9}, "sites": [["Sr", "2a", 0, 0, 0], ["Co", "2c", 0, 0, 0.5], ["Co", "2d", 0, 0.5, 0.5], ["Co", "4f", 0.25, 0.25, 0.5], ["O", "4i", 0.2214, 0, 0.662], ["O", "4i", 0.2776, 0, 0.3325], ["O", "8j", 0.0327, 0.25, 0.3344]], "relaxed_in": "r²SCAN+U (U = 2.3 eV on Co)", "starting_structure": "a calculated one, made by putting other elements into a structure from the Materials Project or the Crystallography Open Database and relaxing it with the learned potential PET-OMat"}, "ground_state": {"method": "r²SCAN+U", "program": "dft", "energy_above_hull_meV_per_atom": 29, "magnetic_order": "antiferromagnetic"}, "notes_on_the_results": {"notes": ["They are fitted to E = −Σ J e·e over pairs of unit vectors, so a positive J favours parallel spins. There are 7 couplings, out to 6.7 Å, which take in those of longer bonds. Of the couplings, 1 is too small to tell from none, and taken as none. The fit misses the energies by 0.03 meV per spin, where those energies span 24 meV per spin.", "All of one atom's couplings add up to: Co3 +27.0 meV. In such a sum each counts as positive where it favours this order. In the model, parallel spins lie 21 meV per spin above this order, with the structure held.", "In the model this order is stable against every small turn, so no spiral, canting or other order lies lower.", "In one direction its order has next to no stiffness, since its layers or chains are hardly coupled or since couplings cancel, and a lone layer or chain of such spins never quite orders. So the Monte Carlo's figure is only an estimate: the temperature at which the order spreads across the finite sample that was simulated, or across one of its layers. Whether and where the real crystal orders would depend on its anisotropy and on quantum fluctuations, which are left out.", "The remaining notes are on the crystal's structure and ground state.", "The crystal's relaxation began in space group R-3m with 13 atoms in the primitive cell, and didn't keep that symmetry."]}, "run_times": {"this_property": ["r²SCAN+U single point, 5 runs (spin-polarised): from 29 s (13 atoms, 60 k-points) to 74 s (26 atoms, 30 k-points) on 4 vCPUs (AMD EPYC), summing to 4.6 min.", "r²SCAN+U single point, 10 runs (26 atoms, spin-polarised): from 17 s to 58 s (both of those: 32 k-points) on 16 vCPUs (AMD EPYC), summing to 4.3 min.", "UppASD, classical Heisenberg Monte Carlo temperature scan with the model's ground state and spin waves (2 spins and 12 couplings per cell, supercells of some thousands of spins): 40 s on 16 vCPUs (Intel Xeon).", "Together these used 97 vCPU-minutes."]}}